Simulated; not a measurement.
{"step": "AlCpI* → Al(Cp)* + I*", "abbreviations": {"Cp": "cyclopentadienyl, C5H5"}, "face": "θ-CuAl₂(001)", "about": "Part of a network of reactions for the thermal atomic layer deposition of CuAl2 on itself. The slab was cut from the crystal at rev-vdW-DF2's lattice (a = 6.044, c = 4.870 Å), and is 7.1 Å thick, with its lowest 55% of atoms held and Al outermost. In rev-vdW-DF2 it had the lowest surface energy of 29 endings of 9 low-index faces that aren't polar, each in its smallest cell, at chemical potentials midway between those of the film's equilibria with its two neighbouring solids. In rev-vdW-DF2's tests of this slab with Cl, CO and an adatom, a finer k-mesh than the energies' moved an energy of adsorption by up to 0.07 eV (5.8%), a wider cell (where the site was the same) by 0.02 eV (1.8%), and more held layers by 0.10 eV (8.0%), where the percentages are of those energies' mean size. The film is taken to be this form of the crystal, though it may grow in another, or be amorphous.", "method": "Plane-wave PAW DFT in our DFT code. rev-vdW-DF2 made the structures and vibrations, from starts that learned potentials proposed, and r²SCAN+rVV10, optB88-vdW and RPBE are single points on those structures. optB88-vdW is close kin to rev-vdW-DF2, so their agreement shows little, and RPBE has no dispersion, so it binds large fragments too weakly. A star marks what is adsorbed. Each fragment is alone in its cell on a clean face, where a film that grows is crowded and rough. Energies are electronic, with no zero-point energy unless they say so. The slab is Al64Cu24, with its lowest 48 atoms held, in a cell of 1.46 nm² by 25 Å, with a dipole correction. Its k-mesh is 3×3 for structures and 3×3 for energies, which are extrapolated from a Gaussian smearing of 0.2 eV. Each energy had a search for lower electronic states. rev-vdW-DF2's also tested for a magnet, and the other methods have spin only where it found one. Wavenumbers are with the slab held still, so by the reduced mass the stretch of a bond to one of its atoms is too low, by up to about half where that atom is much the lighter. Reactants and products are each at their lowest found, and apart, from runs that aren't among those timed here. Atoms count as bonded within 1.22 times the sum of their covalent radii plus 0.1 Å, and hollows of different stacking aren't told apart.", "search": "The learned potential PET-MAD began 18 scans and 40 guesses with the bonds half made, and refined the lowest, which it also tried at 24 other places. Another learned potential climbed from 32 copies of the lowest tops. DFT tried 2 of the lowest paths, and a lower one may exist. Moves between sites and conformers are taken to be faster than the step. One calculator jumped between all these structures, which is the likely cause of any warning on its trajectory's energy.", "known_errors": ["Against 15 barriers of small molecules on Ru, Rh, Ir and NiAl, derived from measurements (three are those of functionals that match molecular beams, one of them RPBE), the mean absolute error was 0.41 eV (46% of the mean size) in rev-vdW-DF2, 0.50 (55%) in r²SCAN+rVV10, 0.35 (39%) in optB88-vdW and 0.16 (18%) in RPBE. On average rev-vdW-DF2 put the 7 from the gas 0.56 eV (77%) too low, the 5 splittings on the surface 0.29 eV (31%) too low and the 3 recombinations 0.28 eV (22%) too high. In rev-vdW-DF2, 29 differences between them of over 0.2 eV (0.87 on average) were 58% off, and 86% had the right sign. So rev-vdW-DF2 missed our pass mark (0.2 eV and 25%, with differences under 50% off and 85% right in sign). RPBE met it. Trends between faces are barely tested. No measured case had a halogen, a precursor or a large ligand, or was on Mo or a silicide.", "In all 26 whole reactions that were checked against tabulated enthalpies (of metal halides, carbonyls and RuO₄), all four methods put the way from the gaseous precursor to the film too far uphill, by a mean 1.6 to 1.9 eV a molecule (47% to 57% of the mean size). Their spread doesn't show this error, and how it's shared among the steps is unknown.", "A random 162 steps were searched again on PET-MAD alone, about three times as hard and from another seed. In rev-vdW-DF2 its top was over 0.1 eV lower (about 14% of a typical barrier) in 24, and that much higher in 11. Only 10 of the lower ones were converged saddles that lead to the products, and those were at most 0.5 eV lower.", "As a test of the program alone, VASP made r²SCAN+rVV10 single points on the same structures for 1099 steps of smaller fragments without spin. Its barriers differed from our DFT code's by a mean 0.004 eV (0.6% of their mean size), and by at most 0.03."], "outcome": "The top is a saddle that was converged on DFT's forces, with a negative curvature along its mode. DFT relaxations from its two sides gave the structures before and after it. Those could stop at 0.05 eV/Å, so either may be a shelf and no true minimum.", "top_above_the_reactants_eV": {"r²SCAN+rVV10": 0.19, "optB88-vdW": 0.31, "RPBE": 0.68}, "reaction_energy_eV": {"rev-vdW-DF2": 0.12, "r²SCAN+rVV10": -0.03, "optB88-vdW": 0.17, "RPBE": 0.01, "range": "0.20 eV, of values near zero (0.20 eV without RPBE)", "signs": "too near zero to tell"}, "rates": {"about": "By transition-state theory, at kT/h over the highest in free energy of the top and the two sides, with no tunnelling, diffusion or count of equivalent paths. Where two fragments meet, a constant is per site, and is to be multiplied by both coverages. The adsorbate's atoms vibrate harmonically on a rigid slab, with imaginary modes and those under 50 cm⁻¹ raised to that, which understates the entropy of what is loosely bound.", "°C": [200, 300, 400], "forward": {"rev-vdW-DF2_zero_point_change_to_the_top_eV": -0.06, "rev-vdW-DF2_prefactor_over_the_top_at_300_°C_per_s": "5.2e+10", "log10_rate_constant_per_s": {"rev-vdW-DF2": [8.2, 8.6, 8.9], "r²SCAN+rVV10": [9.4, 9.6, 9.8], "optB88-vdW": [8.1, 8.5, 8.8], "RPBE": [4.2, 5.3, 6.1], "range": [5.2, 4.3, 3.7], "range_without_RPBE": [1.3, 1.1, 1.0]}}, "backward": {"rev-vdW-DF2_zero_point_change_to_the_top_eV": -0.06, "rev-vdW-DF2_prefactor_over_the_top_at_300_°C_per_s": "3.2e+10", "log10_rate_constant_per_s": {"rev-vdW-DF2": [9.2, 9.4, 9.6], "r²SCAN+rVV10": [8.9, 9.1, 9.3], "optB88-vdW": [9.7, 9.8, 9.9], "RPBE": [4.1, 5.2, 6.0], "range": [5.6, 4.6, 3.9], "range_without_RPBE": [0.8, 0.7, 0.6]}}}, "in_rev-vdW-DF2": {"apart": {"AlCpI*": "Al to 2 Al; I to 1 Al", "Al(Cp)*": "Al to 3 Al", "I*": "I to 2 Al"}, "along_the_path": {"before": {"eV_against_the_top_on_the_structures_mesh": 0.0, "parting_Al1–I12_Å": 2.83, "bonded": "Al to 3 Al and 1 Cu; C to 1 Al (×2); I to 1 Al"}, "top": {"eV_against_the_top_on_the_structures_mesh": 0.0, "parting_Al1–I12_Å": 3.08, "bonded": "Al to 3 Al and 1 Cu; C to 1 Al (×2); I to 1 Al"}, "after": {"eV_against_the_top_on_the_structures_mesh": -0.07, "parting_Al1–I12_Å": 4.33, "bonded": "Al to 4 Al and 1 Cu; C to 1 Al (×2); I to 1 Al"}}, "at_the_top": {"bonds_to_the_slab_Å": {"Al1–Al(s)": [2.57, 2.59, 3.06], "Al1–Cu(s)": [2.67], "C2–Al(s)": [2.09], "C4–Al(s)": [2.01], "I12–Al(s)": [2.77]}, "own_bonds_Å": {"C2–C4": 1.57, "Al1–C6": 2.05, "C4–C6": 1.56, "C6–C8": 1.48, "C2–C10": 1.49, "C8–C10": 1.37, "Al1–I12": 3.08}, "bader_charge_e": "not given, as its basins were doubtful", "work_function_eV": {"clean": 4.06, "with_it": 4.05}, "d_band_centre_of_the_bonded_atoms_when_clean_eV": -3.8, "largest_move_of_a_slab_atom_Å": 0.7, "wavenumbers_cm-1": "6 30 71 99 113 139 188 193 226 242 318 425 530 582 708 746 766 813 849 892 914 957 975 983 1007 1088 1125 1195 1203 1321 1488 2879 2917 2956 3066 3085", "structure_Å": "Al1 0.00 0.00 1.57; C2 0.87 3.95 1.90; H3 0.75 4.86 2.51; C4 -0.29 2.92 2.12; H5 -1.08 3.33 2.77; C6 0.35 1.64 2.75; H7 -0.02 1.40 3.76; C8 1.80 1.94 2.77; H9 2.55 1.26 3.17; C10 2.09 3.20 2.30; H11 3.09 3.64 2.32; I12 -1.00 -2.59 2.90; Cu(s) 0.36 0.88 -0.93; Al(s) -2.05 -0.05 -0.01; Al(s) -1.08 2.57 0.30; Al(s) 1.46 -1.39 -0.02; Al(s) 1.23 4.77 0.01; Al(s) -0.68 -3.13 0.20"}}, "doubts": ["Some of these results are doubtful; see the notes after them."], "notes_on_the_results": {"doubts": ["On a rigid slab the saddle has no imaginary mode, so its lowest one is left out of the rates."]}, "run_times": ["a search for a fragment's poses with the learned potential PET-MAD (100 atoms): 771 s on 16 vCPUs (AMD EPYC).", "a search for a step's saddles with the learned potential PET-MAD (100 atoms): 1,771 s on 16 vCPUs (AMD EPYC).", "rev-vdW-DF2 search for a saddle and its ends in our DFT code, with the learned potential PET-MAD choosing the steps, 2 runs (100 atoms): 557 to 759 s each on 16 vCPUs (AMD EPYC, Intel Xeon).", "rev-vdW-DF2 relaxation of a slab in our DFT code (88 atoms): 45 s on 16 vCPUs (AMD EPYC).", "rev-vdW-DF2 single point on a slab in our DFT code, with a search for lower electronic states, 3 runs (88 to 100 atoms): 29 to 1,814 s each on 16 vCPUs (AMD EPYC, Intel Xeon).", "r²SCAN+rVV10 single point on a slab in our DFT code, with a search for lower electronic states, 2 runs (88 to 100 atoms): 112 to 249 s each on 16 vCPUs (AMD EPYC, Intel Xeon).", "optB88-vdW single point on a slab in our DFT code, with a search for lower electronic states, 2 runs (88 to 100 atoms): 32 to 57 s each on 16 vCPUs (AMD EPYC).", "RPBE single point on a slab in our DFT code, with a search for lower electronic states, 2 runs (88 to 100 atoms): 34 to 35 s each on 16 vCPUs (AMD EPYC).", "searches for saddles and their ends with a learned potential, and not DFT (100 atoms): 30 s on one shared H100.", "rev-vdW-DF2 force constants of an adsorbate by finite differences in our DFT code, 2 runs (100 atoms): 1,375 to 1,415 s each on 16 vCPUs (AMD EPYC, Intel Xeon)."]}